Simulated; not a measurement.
{"formula": "Rh2ZrGa", "space_group": "Fm-3m", "property": "orbital make-up of the electronic states", "method": {"name": "r²SCAN, with Löwdin's projections of the states", "program": "our DFT code", "known_error": "In our tests on 61 crystals, our DFT code and VASP agreed within 0.05 eV on a centre and 1 point on a share nine times in ten, but another choice of orbitals often changes a share by 10 to 60% of itself, and typically moves a centre by 0.1 eV, or by 0.3 for an early metal's d and 0.7 for a metal's p."}, "notes": ["Our DFT code projects the states on free atoms' orbitals, made orthogonal by Löwdin's method, and our own script averages over energy, so counts and shares are approximate.", "A shell's centre is the mean energy of the middle 80% of its filled states, over all its element's atoms, and its marks are the means around their 10% and 90% points. Its count includes its share of the bonds, so a formally empty shell has one too.", "Energies are from the Fermi level, and states are counted down to −12 eV, or −17 for Zr 4d, Ga 4s and Ga 4p. A shell may have gaps between its marks, so its centre is a mean and needn't be a level. Weight in a distant band can pull a mark far out, and the centre too.", "Densities of states are of both spins, and are converged to about 5%, except beside narrow peaks and in dips. Those at the Fermi level are averaged over about 0.1 eV, so beside a steep edge they take in its tail.", "The rest of the states lies in shells that aren't named, such as most elements' outer s, or in no orbital, as between the atoms. Most metals' empty p shells aren't projected on, so their neighbours' counts and shares take in part of that weight."], "caution": "The crystal's structure or ground state is in some doubt; see the notes after the results.", "values": {"filled_shells": {"Rh 4d": {"electrons_per_atom": 8.3, "centre_eV": -3.28, "lower_mark_eV": -5.0, "upper_mark_eV": -1.8}, "Zr 4d": {"electrons_per_atom": 2.9, "centre_eV": -3.56, "lower_mark_eV": -6.2, "upper_mark_eV": -1.1}, "Ga 4s": {"electrons_per_atom": 1.1, "centre_eV": -7.66, "lower_mark_eV": -8.8, "upper_mark_eV": -2.4}, "Ga 4p": {"electrons_per_atom": 2.3, "centre_eV": -3.91, "lower_mark_eV": -5.7, "upper_mark_eV": -1.1}}, "states_at_the_fermi_level_per_eV_per_atom": 0.79, "mean_states_per_eV_per_atom_in_ranges_from_the_fermi_level": {"−1.5 to 0 eV": 0.28, "−0.3 to 0 eV": 0.59, "0 to 0.3 eV": 0.86, "0 to 1.5 eV": 0.62}, "shares_at_the_fermi_level_percent": {"Rh 4d": 59, "Ga 4p": 16, "Zr 4d": 15, "Ga 4s": 1, "the rest": 9}, "states_at_the_fermi_level_per_eV_per_atom_of_its_element": {"Rh 4d": 0.94, "Zr 4d": 0.47, "Ga 4s": 0.022, "Ga 4p": 0.51}}, "structure": {"cell": {"a": 6.291}, "sites": [["Rh", "8c", 0.25, 0.25, 0.25], ["Zr", "4a", 0, 0, 0], ["Ga", "4b", 0.5, 0.5, 0.5]], "relaxed_in": "r²SCAN", "starting_structure": "a calculated one from the Materials Project"}, "ground_state": {"method": "r²SCAN", "program": "our DFT code", "energy_above_hull_meV_per_atom": 40, "magnetic_order": "ferromagnetic", "kind_of_order_is_decided_in_this_method": false}, "notes_on_the_results": {"notes": ["Within 1.5 eV of the Fermi level the density of states, per eV and atom and averaged over about 0.1 eV, is highest (0.91) at +0.10 eV. It stays above half of that from −0.23 to +1.13 eV. Within 1.5 eV of the Fermi level it is lowest (0.072) at −0.75 eV.", "The remaining notes are on the crystal's structure and ground state.", "The crystal lies 40 meV per atom above another structure of this formula, one from OQMD in space group I4/mmm.", "The magnetic order is undecided, since the lowest states are too close to rank with confidence. DFT often gives a metal weak moments that the real one lacks, so this one's may not be real."]}, "run_times": {"this_property": ["Our DFT code, r²SCAN single point with density of states (4 atoms, 10×10×10 k-mesh, 18×18×18 k-mesh for the density of states, spin-polarised): 57 s on 4 vCPUs (Intel Xeon)."]}}